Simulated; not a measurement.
{"layers_of": "C", "formula": "C", "series": "Only the coverage changes.", "face": "Mo(111)", "about": "Part of a network of reactions for the thermal atomic layer deposition of Mo on itself. The slab was cut from the crystal at rev-vdW-DF2's lattice (a = 3.149 Å), and is 9.7 Å thick, with its lowest 50% of atoms held. In rev-vdW-DF2 its surface energy is 8% above that of the lowest face that was tried, (110). In rev-vdW-DF2's tests of this slab with Cl, CO and an adatom, a finer k-mesh than the energies' moved an energy of adsorption by up to 0.03 eV (1.5%), a wider cell (where the site was the same) by 0.010 eV (0.6%), and more held layers by 0.06 eV (3.7%), where the percentages are of those energies' mean size.", "method": "Plane-wave PAW DFT in our DFT code. rev-vdW-DF2 made the structures and vibrations, from starts that learned potentials proposed, and r²SCAN+rVV10, optB88-vdW and RPBE are single points on those structures. optB88-vdW is close kin to rev-vdW-DF2, so their agreement shows little. RPBE has no dispersion, so it binds large fragments too weakly, to the slab and to each other. A star marks what is adsorbed. Energies are electronic, with no zero-point energy unless they say so. PET-MAD ran with D3 dispersion. The slab is Mo84, with its lowest 42 atoms held, in a cell of 1.20 nm² by 25 Å, with a dipole correction. Its k-mesh is 2×2 shifted for structures and 3×3 shifted for energies, which are extrapolated from a Gaussian smearing of 0.2 eV. Each energy had a search for lower electronic states. rev-vdW-DF2's also tested for a magnet, and the other methods have spin only where it found one. Each layer is the lowest that was found with every copy whole and touching the slab, and with no atom of the slab over about 1.8 Å from its site. It has to repeat with the cell, so an order that doesn't fit is missed. Copies may not come within bonding distance, of about 1.25 single bonds, except by metal, Si or B atoms, or as bare P. Nothing here tests a layer against breaking up, or against a compound of the film.", "known_errors": ["Against 9 binding energies of H, O and small molecules on Ru, Rh and Ir, derived from measurements, the mean absolute error was 0.33 eV (29% of the mean size) in rev-vdW-DF2, 0.49 (43%) in r²SCAN+rVV10, 0.33 (29%) in optB88-vdW and 0.29 (25%) in RPBE. In rev-vdW-DF2, all of them were too strong. RPBE's error is mostly that of NH₃ and two alkanes, which it binds too weakly or not at all. In rev-vdW-DF2, 7 differences between them of over 0.2 eV (0.61 on average) were 25% off, and 100% had the right sign. So rev-vdW-DF2 missed our pass mark (0.2 eV and 25%, with differences under 50% off and 85% right in sign). Trends between faces are barely tested. No measured case had a halogen, a precursor or a large ligand, or was on Mo or a compound.", "Against the 7 densest layers seen in vacuum on Ru and Rh, the mean absolute error was 0.10 of a layer (17% of the mean size) in rev-vdW-DF2, 0.14 (23%) in r²SCAN+rVV10, 0.10 (17%) in optB88-vdW and 0.08 (14%) in RPBE. Ours end where one more molecule binds by under 30 kT, partly at assumed temperatures, and Cl's and Br's were 56% and 31% too dense in rev-vdW-DF2, though slow sticking may limit the measured ones. Against 2 measured falls of binding with coverage on Ru, the mean absolute error was 0.18 eV (41% of the mean size) in rev-vdW-DF2, 0.15 (34%) in r²SCAN+rVV10, 0.18 (40%) in optB88-vdW and 0.07 (16%) in RPBE. So rev-vdW-DF2 met our pass mark (20% in the layers, and 0.2 eV and 50% in the falls). No measured case was of a large ligand, or on Mo or a compound.", "For 42 random fragments and faces, a search twice as long from another seed differed by 0.010 eV a copy on average over 216 counts (4% of their mean change with coverage), and 0.24 at worst, where no atom of the slab had moved by over 0.8 Å. Where one had, it was 0.037 eV a copy on average over 69 counts (11% of their mean change with coverage), and 0.23 at worst.", "In 54 random cases with no spin in the narrower cells, VASP's r²SCAN+rVV10 gave the changes in a copy's mean energy with coverage within 0.011 eV of this program's on average (2.4% of their mean size), and 0.05 eV at worst."], "search": "At each count the learned potential PET-MAD began 64 to 112 relaxations, of ordered and random arrangements and of changes to the lowest. Another learned potential also ranked the lowest, with short anneals. DFT relaxed up to 4 of each count, and a lower one may exist.", "reaction": "CH4(g) → C* + 2 H2(g)", "how_to_read": "A further copy's energy is the mean for those added since the row before. Structures have z from the clean slab's highest atom. Only the last listed copy vibrates, with everything else still, and it needn't be a typical one.", "clean_face_in_rev-vdW-DF2": {"sides_Å": [[11.78, 0.0], [-5.89, 10.2]], "repeats_of_its_smallest_cell": 7, "work_function_eV": 4.27, "highest_atoms_Å": "Mo 2.52 6.31 -1.44; Mo 5.88 3.40 -1.44; Mo 9.25 0.48 -1.44; Mo -1.69 4.86 -1.44; Mo 1.68 1.94 -1.44; Mo -0.85 9.23 -1.44; Mo 6.72 7.77 -1.44; Mo -0.01 6.80 -0.72; Mo 3.36 3.88 -0.72; Mo 6.73 0.97 -0.72; Mo 7.57 5.34 -0.72; Mo -0.85 2.43 -0.72; Mo -3.37 9.71 -0.72; Mo 4.20 8.26 -0.72; Mo 1.67 8.74 0.00; Mo 5.04 5.83 0.00; Mo 8.41 2.91 0.00; Mo -2.53 7.28 0.00; Mo 0.83 4.37 0.00; Mo 4.20 1.45 0.00; Mo -0.01 0.00 0.00"}, "layers": [{"copies": 1, "per_nm²": 0.8, "each_further_copy_eV": {"rev-vdW-DF2": 1.15, "r²SCAN+rVV10": 1.28, "optB88-vdW": 1.2, "RPBE": 1.49, "range": "0.34 eV, 27% of their mean size (0.13 eV without RPBE)", "signs": "agree"}, "in_rev-vdW-DF2": {"copies_by_their_bonds": {"C to 4 Mo": 1}, "bonds_to_the_slab_Å": {"C–Mo": "2.08 to 2.12"}, "mean_bader_charge_e": -1.2, "work_function_eV": 4.3, "largest_move_of_a_slab_atom_Å": 0.24, "the_last_copy's_wavenumbers_cm-1": "383 473 489", "structure_Å": "C -4.38 8.55 0.37"}}, {"copies": 4, "per_nm²": 3.3, "each_further_copy_eV": {"rev-vdW-DF2": 1.13, "r²SCAN+rVV10": 1.25, "optB88-vdW": 1.17, "RPBE": 1.46, "range": "0.33 eV, 26% of their mean size (0.12 eV without RPBE)", "signs": "agree"}, "mean_of_all_copies_eV": {"rev-vdW-DF2": 1.13, "r²SCAN+rVV10": 1.26, "optB88-vdW": 1.17, "RPBE": 1.47}, "in_rev-vdW-DF2": {"copies_by_their_bonds": {"C to 4 Mo": 4}, "bonds_to_the_slab_Å": {"C–Mo": "2.04 to 2.19"}, "to_the_nearest_other_copy_Å": "3.79 to 3.81", "mean_bader_charge_e": -1.22, "work_function_eV": 4.41, "largest_move_of_a_slab_atom_Å": 0.35, "the_last_copy's_wavenumbers_cm-1": "337 483 500", "structure_Å": "C 2.03 0.93 0.38; C 4.82 3.52 0.44; C 9.95 1.24 0.42; C -2.66 4.94 0.37"}}, {"copies": 7, "per_nm²": 5.8, "mean_of_all_copies_eV": {"rev-vdW-DF2": 0.96, "r²SCAN+rVV10": 1.07, "optB88-vdW": 1.01, "RPBE": 1.31}, "in_rev-vdW-DF2": {"copies_by_their_bonds": {"C to 4 Mo": 4, "C to 5 Mo": 3}, "bonds_to_the_slab_Å": {"C–Mo": "1.95 to 2.31"}, "to_the_nearest_other_copy_Å": "2.84 to 3.90", "copies_under_a_slab_atom": 1, "mean_bader_charge_e": -1.27, "work_function_eV": 4.44, "largest_move_of_a_slab_atom_Å": 1.37, "the_last_copy_is_bonded": "C to 5 Mo", "the_last_copy's_wavenumbers_cm-1": "359 614 774", "structure_Å": "C 10.03 1.28 0.36; C -4.41 8.58 0.40; C 1.20 3.56 -0.31; C 5.24 3.69 0.47; C 0.08 9.92 0.57; C 3.04 6.92 0.51; C 3.25 1.60 -0.37"}}, {"copies": 9, "per_nm²": 7.5, "mean_of_all_copies_eV": {"rev-vdW-DF2": 0.94, "r²SCAN+rVV10": 1.06, "optB88-vdW": 0.98, "RPBE": 1.28}, "in_rev-vdW-DF2": {"copies_by_their_bonds": {"C to 4 Mo": 6, "C to 5 Mo": 3}, "bonds_to_the_slab_Å": {"C–Mo": "1.94 to 2.46"}, "to_the_nearest_other_copy_Å": "2.89 to 3.73", "mean_bader_charge_e": -1.24, "work_function_eV": 4.58, "largest_move_of_a_slab_atom_Å": 1.53, "the_last_copy_is_bonded": "C to 4 Mo", "the_last_copy's_wavenumbers_cm-1": "358 454 491", "structure_Å": "C -2.58 4.75 0.51; C 3.05 6.88 0.51; C -0.29 10.00 0.41; C 1.16 3.62 -0.30; C -3.63 7.34 -0.23; C 0.10 6.92 1.15; C 10.02 1.22 0.45; C 2.18 0.80 0.36; C 4.84 3.45 0.42"}}, {"copies": 10, "per_nm²": 8.3, "mean_of_all_copies_eV": {"rev-vdW-DF2": 0.99, "r²SCAN+rVV10": 1.12, "optB88-vdW": 1.03, "RPBE": 1.34}, "in_rev-vdW-DF2": {"copies_by_their_bonds": {"C to 4 Mo": 5, "C to 5 Mo": 4, "C to 3 Mo": 1}, "bonds_to_the_slab_Å": {"C–Mo": "1.95 to 2.39"}, "to_the_nearest_other_copy_Å": "2.88 to 3.39", "copies_under_a_slab_atom": 1, "mean_bader_charge_e": -1.25, "work_function_eV": 4.49, "largest_move_of_a_slab_atom_Å": 1.27, "the_last_copy_is_bonded": "C to 3 Mo", "the_last_copy's_wavenumbers_cm-1": "429 489 552", "structure_Å": "C 2.10 0.82 0.33; C -0.78 9.90 0.44; C 3.80 6.06 -0.29; C 0.16 6.55 1.12; C 4.93 3.43 0.57; C -3.50 7.30 -0.23; C -2.53 4.59 0.48; C 2.24 9.49 -0.29; C 10.09 1.25 0.47; C 5.65 8.35 0.42"}}], "denser_layers": "With 11 copies PET-MAD's relaxations left no such layer: two copies came within bonding distance (64 starts). DFT didn't try that count. So the last row is where the search ended, and a real layer may saturate before or after it.", "unevenness": "In rev-vdW-DF2 these counts lie above patches of a thinner and a denser layer: 4 (0.76 eV a cell). Either the copies gather into islands, or the denser layer rebuilds the face, or the cell or the search missed a lower arrangement.", "whether_the_methods_agree_on_further_copies": {"margin_eV": 0.05, "on_each_member's_sign": {"agree": 2, "disagree": 0}, "on_each_pair's_order": {"agree": 0, "disagree": 0, "too_close_to_tell": 1}}, "doubts": ["Some of these results are doubtful; see the notes after them."], "notes_on_the_results": {"doubts": ["With 7, 9, 10 in the cell, atoms of the slab move by up to 1.5 Å, which the listed structures don't show. So those energies include a lifting of atoms or a rebuilding of the face, which wasn't searched for itself. They can lie several eV a cell above the lowest, so no further copy's energy is listed between such a row and the next."]}, "run_times": ["a search for a fragment's layers with the learned potential PET-MAD (98 atoms): 1,204 s on 16 vCPUs (AMD EPYC).", "anneals by molecular dynamics, and relaxations with a learned potential, and not DFT, 5 runs (85 to 94 atoms): 130 to 216 s each on one shared H100.", "relaxations with a learned potential, and not DFT, 5 runs (85 to 94 atoms): 1 to 2 s each on one shared H100.", "rev-vdW-DF2 relaxation of a slab in our DFT code, 17 runs (84 to 94 atoms): 69 to 223 s each on 16 vCPUs (AMD EPYC, Intel Xeon).", "rev-vdW-DF2 single point on a slab in our DFT code, with a search for lower electronic states, 7 runs (84 to 94 atoms): 55 to 929 s each on 16 vCPUs (AMD EPYC, Intel Xeon).", "r²SCAN+rVV10 single point on a slab in our DFT code, with a search for lower electronic states, 6 runs (84 to 94 atoms): 183 to 602 s each on 16 vCPUs (AMD EPYC, Intel Xeon).", "optB88-vdW single point on a slab in our DFT code, with a search for lower electronic states, 6 runs (84 to 94 atoms): 68 to 308 s each on 16 vCPUs (AMD EPYC, Intel Xeon).", "RPBE single point on a slab in our DFT code, with a search for lower electronic states, 6 runs (84 to 94 atoms): 55 to 168 s each on 16 vCPUs (AMD EPYC, Intel Xeon).", "rev-vdW-DF2 force constants of an adsorbate by finite differences in our DFT code, 5 runs (85 to 94 atoms): 108 to 292 s each on 16 vCPUs (AMD EPYC, Intel Xeon)."]}